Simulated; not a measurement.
{"formula": "Fe3Cr2P6TeO24", "space_group": "R3", "property": "Bader charges", "method": {"name": "r²SCAN+U (U = 2.5 eV on Fe and 1 eV on Cr), with Bader's analysis of the density", "program": "our DFT code", "known_error": "In our tests on over 100 crystals, our DFT code's and VASP's mean charges of an element differed by 0.01 e in the median, and by about 0.3 e at most, in perchlorates, where our DFT code's match a calculation with all the electrons."}, "notes": ["Sites are numbered by element in the order of the structure's list, and are given only where an element's atoms differ by 0.05 e or more.", "A Bader charge is not an oxidation state: in a salt it's usually smaller, and in an alloy it also counts how the atoms share the space.", "Our own script averages the atoms' charges, and gives any maximum of the density on a bond between two like atoms of a non-metal or metalloid to those atoms.", "The values leave out spin–orbit coupling.", "The remaining notes are on the crystal's structure and ground state.", "In our tests on oxides, the gap in r²SCAN with a U missed measured ones by 0.5 eV on average, and was about as often too wide as too narrow.", "r²SCAN+U can choose the wrong magnetic order, or give one to a crystal that really has none."], "caution": "The crystal's structure or ground state is in some doubt; see the notes after the results.", "structure": {"cell": {"a": 8.697, "c": 19.489}, "sites": [["Fe", "3a", 0, 0, 0], ["Fe", "3a", 0, 0, 0.2022], ["Fe", "3a", 0, 0, 0.5069], ["Cr", "3a", 0, 0, 0.3544], ["Cr", "3a", 0, 0, 0.8559], ["P", "9b", 0.0059, 0.6976, 0.0991], ["P", "9b", 0.0223, 0.3494, 0.2744], ["Te", "3a", 0, 0, 0.6999], ["O", "9b", -0.0119, 0.1566, 0.2801], ["O", "9b", 0.0032, 0.2488, 0.6802], ["O", "9b", 0.0072, 0.8363, 0.7788], ["O", "9b", 0.0072, 0.8024, 0.161], ["O", "9b", 0.1086, 0.6619, 0.6989], ["O", "9b", 0.1646, 0.4604, 0.2225], ["O", "9b", 0.1601, 0.4853, 0.5858], ["O", "9b", 0.1623, 0.6589, 0.0963]], "relaxed_in": "r²SCAN+U (U = 2.5 eV on Fe and 1 eV on Cr)", "starting_structure": "a calculated one from the Materials Project"}, "values": {"mean_charges_e": {"Fe": 1.89, "Cr": 1.99, "P": 3.89, "Te": 2.52, "O": -1.48}, "charges_of_unlike_sites_e": {"Fe1": 1.57, "Fe2": 2.05, "Fe3": 2.05, "O1": -1.46, "O2": -1.47, "O3": -1.41, "O4": -1.5, "O5": -1.53, "O6": -1.51, "O7": -1.49, "O8": -1.48}, "mean_basin_volumes_Å3": {"Fe": 8.3, "Cr": 8.7, "P": 2.8, "Te": 14.6, "O": 14.5}}, "ground_state": {"method": "r²SCAN+U", "program": "our DFT code", "energy_above_hull_meV_per_atom": 87, "magnetic_order": "ferrimagnetic", "kind_of_order_is_decided_in_this_method": false}, "notes_on_the_results": {"notes": ["The remaining notes are on the crystal's structure and ground state.", "The crystal's relaxation moved far from the starting structure.", "The magnetic order is undecided, since the lowest states are too close to rank with confidence."]}, "run_times": {"this_property": ["Our DFT code, r²SCAN+U single point with Bader charges (36 atoms, 98 k-points, spin-polarised): 50 s on 16 vCPUs (AMD EPYC)."]}}